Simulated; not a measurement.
{"formula": "K2FePuO6", "space_group": "Fm-3m", "property": "magnetic ground state among collinear orders", "method": {"name": "r²SCAN+U (U = 2.5 eV on Fe)", "program": "dft", "known_error": "On oxides and halides with a U in our tests, it told rightly whether a magnet has a net moment or is an antiferromagnet in 158 of 184, missed measured ordered moments by 0.3 μB on average, and gave an order to 10 of 11 that really have none."}, "notes": ["The moments are spins alone, and a site's is that within a sphere whose radius is about 0.4 of its atom's shortest bond.", "The values with spin–orbit coupling rest on a further run, with no atom moved and the spins started along c. All the others leave it out. A small change in an actinide's spin doesn't show that the coupling matters little.", "A partly filled 5f shell has several states in r²SCAN, and a calculation can end in one that is up to 0.1 eV per atom above the lowest, with another gap and another ranking of the magnetic orders.", "The moments on plutonium are the spins alone, without the orbital moment, which opposes the spin and is usually as large or larger. The real moments on plutonium, and their order, may be quite different, or they may vanish.", "The fillings of the 5f orbitals in these states weren't compared, so some of the difference between them may not be a coupling of the spins.", "r²SCAN puts the filled 5f levels of plutonium too high and the empty ones too low, so the real gap may be much wider than r²SCAN's, as it was by 1.5 to 2 eV in our tests of three dioxides.", "With spin–orbit coupling a gap in r²SCAN+U is usually too narrow, so it needn't be nearer the real one than the gap without."], "caution": "Some of these results are doubtful; see the notes after them.", "values": {"magnetic_order": "ferromagnetic", "kind_of_order_is_decided_in_this_method": true, "net_moment_μB_per_formula_unit": 6.0, "magnetisation_T": 0.53, "site_moments_μB": {"Fe": 3.92, "Pu": 1.47}, "with_spin_orbit": {"sizes_of_spin_moments_μB": {"Fe": 3.92, "Pu": 1.35}, "net_spin_moment_μB_per_formula_unit": 5.93}, "without_it_on_the_same_k_points": {"sizes_of_spin_moments_μB": {"Fe": 3.92, "Pu": 1.47}, "net_spin_moment_μB_per_formula_unit": 6.0}, "list_of_orders": [{"order": "parallel spins", "energy_meV_per_magnetic_atom": 0}, {"order": "spins opposed in 1/6 of the Fe–Pu pairs at 4.03 Å", "energy_meV_per_magnetic_atom": 27}, {"order": "spins opposed in 1/3 of the Fe–Pu pairs at 4.03 Å", "energy_meV_per_magnetic_atom": 47}, {"order": "spins opposed in half of the Fe–Pu pairs at 4.03 Å", "energy_meV_per_magnetic_atom": 85}]}, "structure": {"cell": {"a": 8.066}, "sites": [["K", "8c", 0.25, 0.25, 0.25], ["Fe", "4a", 0, 0, 0], ["Pu", "4b", 0.5, 0.5, 0.5], ["O", "24e", 0.2505, 0, 0]], "relaxed_in": "r²SCAN+U (U = 2.5 eV on Fe)", "starting_structure": "a calculated one from the Alexandria database"}, "ground_state": {"method": "r²SCAN+U", "program": "dft", "energy_above_hull_meV_per_atom": 6}, "notes_on_the_results": {"notes": ["By their coarse meshes of k-points, the list's energies can be several meV off.", "The pairs that O bridges at over 140° are Fe–O–Pu at 4.03 Å (180°).", "This is the lowest state found from seven collinear starts. The list's distances and energies, per Fe or Pu atom, are from rougher runs with fewer k-points, on the structure relaxed from parallel spins. With the two compared states relaxed and with the full k-points, the best other state of short period (spins opposed in 1/3 of the pairs at 4.03 Å) lies 46 meV per Fe or Pu atom higher. An order that turns over less often, as with two layers up and two down, or unevenly, as with one spin in four, lies closer to parallel spins, at +27 meV per Fe or Pu atom in the rougher runs, but isn't counted as the best other state. The list leaves out further states, from +98 up."]}}